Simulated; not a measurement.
{"title": "Infrared bands before and after a step. First ligand exchange, on hydroxylated monoclinic HfO₂(-111), with 2.3 terminal OH and 2.3 bridging OH per nm²: HfCl₄ binds at O–H and loses Cl as HCl", "sort": "first ligand exchange", "process": "Steps of this sort occur in a precursor's half-cycle of atomic layer deposition. These molecules and this surface are one of many combinations that were calculated for comparison, and need not be a working process.", "equation": "O–H* + HfCl₄ → O–HfCl₃* + HCl", "notation": "A star marks what is bound to the surface.", "surface": "hydroxylated monoclinic HfO₂(-111), with 2.3 terminal OH and 2.3 bridging OH per nm²", "molecules": ["HfCl₄, hafnium tetrachloride", "HCl, hydrogen chloride"], "series": [{"series": "on several surfaces: HfCl₄ binds at X–H and loses Cl as HCl", "what_changes": "the surface", "here": "hydroxylated monoclinic HfO₂(-111), with 2.3 terminal OH and 2.3 bridging OH per nm²"}, {"series": "on hydroxylated monoclinic HfO₂(-111), with 2.3 terminal OH and 2.3 bridging OH per nm²: MCl₄ binds at O–H and loses Cl as HCl", "what_changes": "the central atom M", "here": "Hf"}, {"series": "on hydroxylated monoclinic HfO₂(-111), with 2.3 terminal OH and 2.3 bridging OH per nm²: HfL₄ binds at O–H and loses L as HL", "what_changes": "the ligand L", "here": "Cl"}, {"series": "on hydroxylated monoclinic HfO₂(-111), with 2.3 terminal OH and 2.3 bridging OH per nm²: a precursor of Hf binds at O–H and loses Cl as HCl", "what_changes": "the rest of the precursor", "here": "HfCl₄"}, {"series": "on hydroxylated monoclinic HfO₂(-111), with 2.3 terminal OH and 2.3 bridging OH per nm²: HfCl₄ loses one Cl after another, the first as it arrives from the gas", "what_changes": "the number of ligands already lost", "here": 0}], "method": {"structures": "The slab was cut from the bulk crystal, with 3 trilayers, of which the lowest is held. Water was split on it, at places that were sought with the learned potential PET-MAD and ranked in r²SCAN+rVV10. Its back has the same ending, which is held too. The cell has r²SCAN+rVV10's own lattice constants. A terminal OH can lean over to bridge two Hf at almost no change of energy, so an adsorbate can move it. On the like face of ZrO₂ every OH is bridging. A learned potential (or in a few steps a rule) proposed the step's product, and r²SCAN+rVV10 in our DFT code relaxed it and the surface before the step. Lower forms may exist. The periodic cell is 11.87 by 12.09 Å at 114°, with about 10 Å of vacuum along z. For this record each method relaxed all but the 45 held atoms again, in that same cell, by our quasi-Newton optimiser on VASP's forces, to 0.015 eV/Å unless a doubt says otherwise.", "dft": "Plane-wave PAW DFT in VASP 6.6.1, with a cutoff of 520 eV, the Γ point alone, Gaussian smearing of 0.01 eV, a dipole correction, and no spin unless a note says so. A value is r²SCAN+rVV10's unless it names another method.", "vibrations": "Each method's force constants are from central differences of its forces, at ±0.03 Å, or ±0.015 Å for an H on C, N, O, F or another H. Only the atoms whose positions are listed move: the added and the reacting groups, some other groups whose bond to H the step stretches, shortens or turns, and some of the atoms that hold them. The others are held in place, and atoms that a translation of the slab relates share their constants.", "bands": "A band gathers nearby modes with one assignment, and gives their summed intensity and their mean wavenumber, weighted by the intensities of r²SCAN+rVV10's modes. Another method's modes, and those with every moving H replaced by D, are matched by overlap, and left out where that is poor. Modes under 300 cm⁻¹ aren't given, nor the slab's own, nor most that are dark because like groups move out of phase. A band's coupling is the kinetic energy that the held neighbours would have as free masses, as a share of its own. It's stated from 4%, where the band is less sure, and the band is left out from 8%, or from 30% for a ligand's own motion. Some that are given still lie among the slab's own phonons, and would mix with them.", "assignments": "Our code makes the assignments, by each bond's share of the potential energy and the bends' kinetic energies. Shares are rough for bends, and for bonds in a ring or a bridge, so a name with a share under half is unsure too. “On” lists a group's bonded neighbours, and a dash says nothing of a bond's order. Symmetric and antisymmetric compare a bridge's bonds to like atoms, and otherwise the like bonds of the atom that is named first. A skeletal bend changes the directions of the named atom's bonds to heavy atoms. Its share is scaled down above 1100 cm⁻¹, where such motion is mostly recoil. A group is called hydrogen-bonded if its H points towards a C, N, O or F within 2.2 Å, and weakly so within 2.6 Å. Those limits are 2.3 and 2.9 Å for a heavier chalcogen or halogen, and 1.8 and 2.05 Å for a hydride. A force constant is the Cartesian one between the bond's two atoms, along the bond, and not a valence one.", "intensities": "An intensity is the usual double-harmonic one, per mole of cells, for only the named directions of the field. The normal one is from the slope of the whole cell's dipole, so it includes the slab's screening, and is that for a field in the vacuum. That slope is found from the forces in fields of ±0.1 V/Å in PBEsol, and otherwise from the displacements. The in-plane one sums both directions, from PBEsol's Born charges by perturbation theory, with no dipole correction. These are rough on so few k-points, and what their sum misses zero by is taken off the slab's own heavy atoms. ", "anharmonicity": "“With anharmonicity” is an estimate for stretches of H, which takes each bond as a Morse oscillator whose exponent is from DFT's forces at ±0.06 Å, with one exponent for all of a carbon's H. It's rough for hydrogen-bonded groups."}, "known_errors": ["Against 27 measured bands of groups on oxides and nitrides, mostly as powders or films, r²SCAN+rVV10's wavenumbers (with anharmonicity for stretches of H, and otherwise harmonic) are a median 1.5% off, or 27 cm⁻¹, with 11 too high. 25 are within 6%, and the worst is 9% off. Of 24 differences of 20 cm⁻¹ or more between like bands, 19 have the right sign, and their median error is 60%. 2 more measured bands couldn't be matched with a calculated one. 1 hadn't finished, and couldn't turn the verdict. That missed our marks, which were a median of 2.5%, nine in ten within 6%, four signs in five, and differences to 50%.", "Intensities weren't checked on surfaces. In 21 measured bands of 8 small gases, r²SCAN+rVV10's are a median 18% off, and lie between 0.7 and 1.6 times the measured ones, which are themselves unsure by 10 to 20%.", "On 10 structures, letting one more shell of atoms move moved the bands above 1200 cm⁻¹ by a median of under 0.1% (at most 0.9%), and moved or split the lower ones by a median 0.7% (at most 7.4%). The former's intensities of over 10 km/mol changed by a median of under 1% (at most 87%).", "On 10 structures, a cutoff of 800 eV with finer grids (or on a metal a finer k-mesh and semicore shells) moved the bands above 1200 cm⁻¹ by a median 0.4% (at most 0.9%), and moved or split the lower ones by a median 0.2% (at most 2.1%). The former's intensities of over 10 km/mol changed by a median 3% (at most 25%).", "Wavenumbers are unscaled, and are for this one structure at rest, with its periodic images moving in phase. Overtones, Fermi resonances, line widths, temperature, other conformers and sites, and coupling to groups that are held are all left out."], "before_the_step": {"moving_atoms": "HfH₃O₄", "modes_given": "10 of 24", "bands": [{"assignment": "O–H stretch of OH on Hf", "at": "O122", "modes": 1, "harmonic_per_cm": {"r²SCAN+rVV10": 3811, "rev-vdW-DF2": 3684, "PBEsol": 3703}, "with_anharmonicity_per_cm": 3625, "harmonic_with_D_per_cm": 2774, "bond_Å": {"r²SCAN+rVV10": 0.961, "rev-vdW-DF2": 0.972, "PBEsol": 0.972}, "force_constant_eV_per_Å2": 49.7}, {"assignment": "O–H stretch of hydrogen-bonded OH on two Hf", "at": "O116 O117", "modes": 2, "harmonic_per_cm": {"r²SCAN+rVV10": 3113, "rev-vdW-DF2": 2947, "PBEsol": 2686}, "with_anharmonicity_per_cm": 2814, "harmonic_with_D_per_cm": 2271, "bond_Å": {"r²SCAN+rVV10": 0.997, "rev-vdW-DF2": 1.012, "PBEsol": 1.029}, "force_constant_eV_per_Å2": 34.0, "hydrogen_bond": "1.73 Å from H to O"}, {"assignment": "bend of OH on two Hf", "at": "O116 O117", "modes": 2, "harmonic_per_cm": {"r²SCAN+rVV10": 1083, "rev-vdW-DF2": 1075, "PBEsol": 1138}, "range_per_cm": [1079, 1088], "harmonic_with_D_per_cm": 786}, {"assignment": "bend of OH on two Hf", "at": "O116 O117", "modes": 2, "harmonic_per_cm": {"r²SCAN+rVV10": 937, "rev-vdW-DF2": 939, "PBEsol": 1014}, "range_per_cm": [925, 946], "harmonic_with_D_per_cm": 682}, {"assignment": "bend of OH on Hf", "at": "O122", "share_percent": 80, "modes": 1, "harmonic_per_cm": {"r²SCAN+rVV10": 692, "rev-vdW-DF2": 680, "PBEsol": 686}}, {"assignment": "Hf–O stretch of OH on Hf", "at": "O122", "share_percent": 54, "mixed_with": "motion of the slab's own bonds (25%); torsion of OH on Hf (16%)", "coupling_percent": 4, "modes": 1, "harmonic_per_cm": {"r²SCAN+rVV10": 539, "rev-vdW-DF2": 527}, "normal_intensity_km_per_mol": {"r²SCAN+rVV10": 1.3, "rev-vdW-DF2": 14}, "bond_Å": {"r²SCAN+rVV10": 2.037, "rev-vdW-DF2": 2.05, "PBEsol": 2.049}, "force_constant_eV_per_Å2": 12.6}, {"assignment": "torsion of OH on Hf", "at": "O122", "share_percent": 61, "modes": 1, "harmonic_per_cm": {"r²SCAN+rVV10": 534, "rev-vdW-DF2": 519}, "harmonic_with_D_per_cm": 403}], "strongest_left_out_for_their_coupling": ["antisymmetric Hf–O stretch of OH on two Hf", "symmetric Hf–O stretch of OH on two Hf"], "positions_Å": "O96 5.59 1.39 13.48; Hf98 7.59 1.93 13.55; O116 6.02 -0.96 14.84; O117 12.28 2.72 14.84; H119 6.53 -0.21 15.24; H120 12.80 3.47 15.24; O122 7.30 1.33 15.47; H125 8.08 1.29 16.02"}, "after_the_step": {"moving_atoms": "Hf₅H₂O₄Cl₃", "modes_given": "10 of 42", "bands": [{"assignment": "O–H stretch of OH on two Hf", "at": "O122", "modes": 1, "harmonic_per_cm": {"r²SCAN+rVV10": 3787, "rev-vdW-DF2": 3654, "PBEsol": 3657}, "with_anharmonicity_per_cm": 3598, "harmonic_with_D_per_cm": 2757, "normal_intensity_km_per_mol": {"r²SCAN+rVV10": 1.9, "rev-vdW-DF2": 1.1, "PBEsol": 0.3}, "bond_Å": {"r²SCAN+rVV10": 0.962, "rev-vdW-DF2": 0.973, "PBEsol": 0.974}, "force_constant_eV_per_Å2": 48.8}, {"assignment": "O–H stretch of hydrogen-bonded OH on two Hf", "at": "O117", "modes": 1, "harmonic_per_cm": {"r²SCAN+rVV10": 3057, "rev-vdW-DF2": 2891, "PBEsol": 2561}, "with_anharmonicity_per_cm": 2747, "harmonic_with_D_per_cm": 2230, "bond_Å": {"r²SCAN+rVV10": 1.001, "rev-vdW-DF2": 1.016, "PBEsol": 1.038}, "force_constant_eV_per_Å2": 32.8, "hydrogen_bond": "1.72 Å from H to O"}, {"assignment": "bend of OH on two Hf", "at": "O117", "modes": 1, "harmonic_per_cm": {"r²SCAN+rVV10": 1093, "rev-vdW-DF2": 1081, "PBEsol": 1151}, "harmonic_with_D_per_cm": 792, "normal_intensity_km_per_mol": {"r²SCAN+rVV10": 0.9, "rev-vdW-DF2": 0.7, "PBEsol": 0.4}}, {"assignment": "bend of OH on two Hf", "at": "O117", "modes": 1, "harmonic_per_cm": {"r²SCAN+rVV10": 934, "rev-vdW-DF2": 936, "PBEsol": 1029}, "harmonic_with_D_per_cm": 673}, {"assignment": "bend of OH on two Hf", "at": "O122", "modes": 1, "harmonic_per_cm": {"r²SCAN+rVV10": 780, "rev-vdW-DF2": 763, "PBEsol": 733}}, {"assignment": "antisymmetric Hf–O stretch of O on three Hf", "at": "O116", "share_percent": 40, "mixed_with": "skeletal bend at Hf on Cl and six O (24%)", "modes": 1, "harmonic_per_cm": {"r²SCAN+rVV10": 668, "rev-vdW-DF2": 647, "PBEsol": 654}, "harmonic_with_D_per_cm": 681, "bond_Å": {"r²SCAN+rVV10": 2.02, "rev-vdW-DF2": 2.03, "PBEsol": 2.021}, "force_constant_eV_per_Å2": 9.9}, {"assignment": "Hf–O stretch of OH on two Hf", "at": "O122", "share_percent": 45, "mixed_with": "bend of OH on two Hf (26%)", "coupling_percent": 4, "modes": 1, "harmonic_per_cm": {"r²SCAN+rVV10": 606, "rev-vdW-DF2": 592, "PBEsol": 597}, "normal_intensity_km_per_mol": {"r²SCAN+rVV10": 0.2, "rev-vdW-DF2": 0.2, "PBEsol": 0.4}, "bond_Å": {"r²SCAN+rVV10": 2.047, "rev-vdW-DF2": 2.059, "PBEsol": 2.046}, "force_constant_eV_per_Å2": 11.4}, {"assignment": "symmetric Hf–O stretch of OH on two Hf", "at": "O117", "share_percent": 49, "mixed_with": "bend of OH on two Hf (20%); Hf–O stretch of OH on two Hf (16%)", "coupling_percent": 7, "modes": 2, "harmonic_per_cm": {"r²SCAN+rVV10": 489, "rev-vdW-DF2": 479, "PBEsol": 482}, "range_per_cm": [488, 493], "bond_Å": {"r²SCAN+rVV10": 2.116, "rev-vdW-DF2": 2.121, "PBEsol": 2.104}, "force_constant_eV_per_Å2": 6.4}, {"assignment": "Hf–O stretch of OH on two Hf", "at": "O122", "coupling_percent": 6, "modes": 1, "harmonic_per_cm": {"r²SCAN+rVV10": 437, "rev-vdW-DF2": 421, "PBEsol": 425}, "harmonic_with_D_per_cm": 424, "bond_Å": {"r²SCAN+rVV10": 2.146, "rev-vdW-DF2": 2.159, "PBEsol": 2.143}, "force_constant_eV_per_Å2": 6.4}], "strongest_left_out_for_their_coupling": ["antisymmetric Hf–O stretch of O on four Hf", "Hf–Cl stretch of Cl on Hf", "antisymmetric Hf–O stretch of OH on two Hf", "skeletal bend at Hf on three Cl and three O"]}, "difference_spectrum": {"about": "r²SCAN+rVV10's harmonic spectrum of the moving groups alone, after the step less before, for a field along the normal, with Gaussian lines 20 cm⁻¹ wide at half height. These are its largest peaks above 1010 cm⁻¹ that come from the bands given, each as the km/mol of one line of the same height. A band that only shifts makes a loss beside a gain, though one of the two can be too low or too weak to be listed. Gases aren't included. Nor are any groups that were held, whose intensities can change by as much or more, as an adsorbate screens or turns them.", "peaks": [{"per_cm": 3811, "mostly": "O–H stretch of OH on Hf"}, {"per_cm": 3786, "gain": 1.7, "mostly": "O–H stretch of OH on two Hf"}, {"per_cm": 3113, "mostly": "O–H stretch of hydrogen-bonded OH on two Hf"}, {"per_cm": 3057, "mostly": "O–H stretch of hydrogen-bonded OH on two Hf"}, {"per_cm": 1079, "mostly": "bend of OH on two Hf"}], "held_groups": "By PBEsol's forces in fields of ±0.1 V/Å, and with each bond as a local mode, the held bonds' stretches' summed normal intensity goes from 62 to 54 km/mol for 3 O–H."}, "run_times": ["r²SCAN+rVV10 relaxation in VASP, after a rough warm-up in PBEsol, 4 runs (126 to 129 atoms): 1,582 to 8,181 s each on 32 vCPUs (AMD EPYC).", "r²SCAN+rVV10 force constants and dipole derivatives by finite differences in VASP, after a rough warm-up in PBEsol, 8 runs (126 to 129 atoms): 2,068 to 10,643 s each on 32 vCPUs (AMD EPYC).", "rev-vdW-DF2 relaxation in VASP, after a rough warm-up in PBEsol, 4 runs (126 to 129 atoms): 1,130 to 13,518 s each on 16 vCPUs (AMD EPYC).", "rev-vdW-DF2 force constants and dipole derivatives by finite differences in VASP, after a rough warm-up in PBEsol, 6 runs (126 to 129 atoms): 2,646 to 14,931 s each on 16 vCPUs (AMD EPYC, Intel Xeon).", "PBEsol relaxation in VASP, after a rough warm-up in PBEsol, 4 runs (126 to 129 atoms): 1,282 to 9,622 s each on 16 vCPUs (AMD EPYC, Intel Xeon).", "PBEsol force constants and dipole derivatives by finite differences in VASP, after a rough warm-up in PBEsol, 6 runs (126 to 129 atoms): 1,502 to 11,408 s each on 16 vCPUs (AMD EPYC, Intel Xeon).", "PBEsol Born charges by perturbation theory in VASP, after a rough warm-up in PBEsol, 2 runs (126 to 129 atoms): 9,593 to 10,837 s each on 16 vCPUs (AMD EPYC).", "PBEsol forces in two fields along the normal in VASP, after a rough warm-up in PBEsol, 2 runs (126 to 129 atoms): 695 to 833 s each on 16 vCPUs (AMD EPYC)."]}